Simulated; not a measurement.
{"formula": "MgTi5Co4", "space_group": "P4/mmm", "property": "plasma frequency and Fermi velocity", "method": {"name": "r²SCAN", "program": "The DFT code and BoltzTraP2 26.3.1", "known_error": "In our tests on 28 metals, its plasma frequencies missed the measured ones by 13% in the median and were mostly too high, most of all in the magnets Fe and FeSn, at 1.7 and 2.6 times the measured."}, "notes": ["BoltzTraP2 interpolated the bands from 1265 irreducible k-points. The sums over the Fermi surface are at 300 K, without spin–orbit coupling. The plasma frequency is Drude's, unscreened. All electrons are taken to have one mean free path λ, which isn't calculated. Correlations that make electrons heavier are left out.", "These are the figures of the magnetic order that is given, and can change much with that order.", "The remaining notes are on the crystal's structure and ground state.", "r²SCAN puts the magnetic metals Cr, Fe and Co too low in energy beside many of their compounds, so one that has been made can seem unstable, most of all where that element is among its competing phases.", "r²SCAN can give a metal moments that are too large, or that the real one lacks, and can choose the wrong order."], "caution": "The crystal's structure or ground state is in some doubt; see the notes after the results.", "values": {"plasma_frequency_eV": 2.55, "rms_fermi_velocity_1e5_m_per_s": 2.54, "resistivity_times_mean_free_path_1e-16_ohm_m2": 22.6, "lowest_plasma_frequency_eV": 0.44, "highest_plasma_frequency_eV": 3.11, "resistivity_times_mean_free_path_along_best_axis_1e-16_ohm_m2": 15.3, "resistivity_times_mean_free_path_along_worst_axis_1e-16_ohm_m2": 417}, "structure": {"cell": {"a": 2.98, "c": 16.439}, "sites": [["Mg", "1a", 0, 0, 0], ["Ti", "1d", 0.5, 0.5, 0.5], ["Ti", "2h", 0.5, 0.5, 0.1358], ["Ti", "2h", 0.5, 0.5, 0.318], ["Co", "2g", 0, 0, 0.2291], ["Co", "2g", 0, 0, 0.4092]], "relaxed_in": "r²SCAN", "starting_structure": "a calculated one from the Alexandria database"}, "ground_state": {"method": "r²SCAN", "program": "dft", "energy_above_hull_meV_per_atom": 56, "magnetic_order": "antiferromagnetic", "kind_of_order_is_decided_in_this_method": false}, "notes_on_the_results": {"notes": ["The plasma frequency is 3.11 eV in the ab plane and 0.44 along c, with a root mean square of 2.55. On their own k-mesh, these sums have 0.56 states per eV and atom at the Fermi level.", "The resistivity times λ is 15.3 × 10⁻¹⁶ Ω m² in the ab plane and 417 along c, with a harmonic mean of 22.6.", "The remaining notes are on the crystal's structure and ground state.", "The magnetic order is undecided, since the lowest states are too close to rank with confidence."]}, "run_times": {"this_property": ["r²SCAN single point with band energies, 13 runs (20 atoms, 288 k-points, spin-polarised): from 49 s (bands at 110 k-points) to 3.5 min (bands at 320 k-points) on 16 vCPUs (Intel Xeon), summing to 27 min.", "BoltzTraP2, band interpolation and Boltzmann transport, 5 runs (20 atoms): from 4 s (24 bands, 42 irreducible k-points) to 21 s (26 bands, 1,265 irreducible k-points) on 4 vCPUs (AMD EPYC), summing to 46 s.", "Together these used 7.3 vCPU-hours."]}}